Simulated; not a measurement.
{"formula": "Pd3SbTe", "space_group": "Pmc2_1", "property": "electric field gradients and quadrupole couplings", "method": {"name": "r²SCAN", "program": "our DFT code", "known_error": "In our tests on 74 crystals, 83 quadrupole couplings of various elements lay typically 10% from the measured ones, and within 25% four times in five, though small ones can be far off."}, "notes": ["The gradients are for atoms at rest. Vzz is the tensor's principal value of largest size. A coupling is the size of eQVzz/h, for the isotope's tabulated quadrupole moment Q (Stone, IAEA, INDC(NDS)-0833, 2021). A site's number counts its element's sites in the structure's order.", "Spin–orbit coupling is left out, which can move the gradients at and beside Sb and Te. In our tests it moved some heavy elements' by next to nothing, and Bi's in Bi₂Se₃ by over half."], "caution": "Some of these results are doubtful; see the notes after them.", "structure": {"cell": {"a": 4.29, "b": 7.619, "c": 6.56}, "sites": [["Pd", "2a", 0, 0.0677, 0], ["Pd", "2a", 0, 0.2993, 0.3803], ["Pd", "2b", 0.5, 0.1894, 0.6498], ["Sb", "2b", 0.5, 0.1419, 0.2437], ["Te", "2a", 0, 0.3632, 0.7772]], "relaxed_in": "r²SCAN", "starting_structure": "a calculated one from the Alexandria database"}, "values": {"sites": {"Pd1": {"Vzz_1e21_V_per_m2": -2.17, "asymmetry": 0.2, "isotope": "105Pd", "quadrupole_coupling_size_MHz": 34.7, "highest_NQR_line_MHz": 10.3}, "Pd2": {"Vzz_1e21_V_per_m2": -3.87, "asymmetry": 0.68, "isotope": "105Pd", "quadrupole_coupling_size_MHz": 61.7, "highest_NQR_line_MHz": 17.2}, "Pd3": {"Vzz_1e21_V_per_m2": -3.48, "asymmetry": 0.59, "isotope": "105Pd", "quadrupole_coupling_size_MHz": 55.5, "highest_NQR_line_MHz": 15.7}, "Sb": {"Vzz_1e21_V_per_m2": 16.6, "asymmetry": 0.17, "Vzz_axis": "at 69° to its shortest bond (to Pd)", "isotope": "121Sb", "quadrupole_coupling_size_MHz": 218, "highest_NQR_line_MHz": 64.9}, "Te": {"Vzz_1e21_V_per_m2": -12.7, "asymmetry": 0.36}}}, "ground_state": {"method": "r²SCAN", "program": "our DFT code", "energy_above_hull_meV_per_atom": 88, "magnetic_order": "none"}, "notes_on_the_results": {"notes": ["By Löwdin's projections, Sb's p orbital along the axis of Vzz holds 1.01 electrons, and the two across it 1.13 each on average. These counts move charge from anions to cations, so they compare only between sites with like neighbours, and to about 0.03 electron. In our tests an imbalance of under 0.2 electron followed the gradient poorly.", "The gradient at Pd1, Pd2 and Pd3 is what is left of large parts that cancel. In our repeats of gradients over 0.3 × 10²¹ V/m² that passed our other checks, our DFT code's and VASP's sizes differed by over a quarter at 3 of 36 sites of Pd and 12 of 55 of Pt.", "At Pd1, Pd2, Pd3 and Te, a coarser mesh of k-points may change the gradient by up to a quarter, or by 0.04 × 10²¹ V/m² where it is small."]}, "run_times": {"this_property": ["Our DFT code, r²SCAN single point with electric field gradients, 2 runs (10 atoms): 38 s (840 k-points) and 95 s (1,872 k-points) on 16 vCPUs (Intel Xeon).", "Our DFT code, r²SCAN single point (10 atoms, 420 k-points): 1.7 min on 4 vCPUs (Intel Xeon).", "Together these used 42 vCPU-minutes."]}}